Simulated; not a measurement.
{"material": "amorphous Be₀.₅Si₀.₅O₁.₀₉N₀.₂₇ on monolayer MoS₂", "family": "amorphous insulators on monolayer channels", "design": {"channel": "MoS2", "host": "Be", "guest": "Si", "share": 0.5, "nitrogen": 0.2}, "what": "band alignment of amorphous Be₀.₅Si₀.₅O₁.₀₉N₀.₂₇ and monolayer MoS₂, as the mean of 6 stacks", "method": "A stack is periodic, with one perfect trigonal prismatic sheet of 12 formula units between the two faces of a film of the insulator. The film was melted and quenched alone by the learned potential PET-MAD, with every mass set to 25 u, and four hydrogens on each face, which extra anions balance (two H₂O in an oxide). Restraints kept it within 21 Å, the anions apart, and each hydrogen on an anion near its face. That potential, with D3's dispersion, laid the sheet on the film and set the stack's height. Then r²SCAN+rVV10 relaxed its atoms for up to about eight steps at Γ, and r²SCAN at one other k-point lined up the sheet and the film's middle by the potentials at their atoms. The insulator's edges are medians over 6 cells of the glass alone, which PET-MAD quenched and r²SCAN relaxed. They are from PBE0 with 1/ε∞ of exact exchange, in one snapshot of PET-MAD's zero-point and 300 K vibrations. The sheet is cut from the 2H crystal, as r²SCAN+rVV10 relaxes that. Its edges are the free sheet's in HSE06, each moved as spin–orbit coupling moves r²SCAN's. The code is our DFT code, but for the crystal, the spin–orbit shifts and the glass's ε∞, which are VASP's. VASP is version 6.6.1, in our patched build r9 for the channel, and its unpatched build for the permittivity. Stacks and cells of the glass are tested by their structures, with limits of our own, and those that fail are left out of the means. A stack fails if its film flew apart in the melt, if its film is polarised, if it holds a molecule of N₂, or if it partly crystallised. A cell of the glass fails for either of the last two reasons, and also counts as partly crystallised if neighbouring cations' bond-order vectors q₆ overlap by over 0.5 on average. One with a bond between two anions is also run in r²SCAN on 2×2×2 k-points, and fails unless it has a gap of at least 0.5 eV there. Any that fail several tests are counted under only one. The method's own check against measurements was made without these tests. A film counts as polarised if its ions' formal charges, such as −2 for O, add up to a dipole of over 15 e Å, or if its potential varies by over 1 eV with depth. That potential is r²SCAN's at the atoms, less the bulk glass's, averaged over each of six layers 3 Å deep, and without the part that the two surfaces share in the median of this design's films. The optical permittivity is from r²SCAN in VASP.", "check_against_measurements": {"summary": "This method failed its check, against 20 barriers for holes by photoemission on MoS₂ and WS₂ of one or more layers. A change of insulator was 1.31 eV off (root mean square), where 0.5 was allowed and predicting no change gives 1.28. The values were 1.0 eV off, and the worst, one each of TiO₂ and ZnO, 2.5 eV. Three changes of channel on silica were 0.95 eV off, against 0.57. Six conduction edges by internal photoemission were from 0.4 eV too low to 1.4 eV too high. These figures are from before hydrogen was tethered to the anions in the melt. The channel's gap, which the barrier for electrons subtracts, is unchecked, as are the density, the permittivity and the bonds.", "properties": {}}, "caveats": ["A stack has a gap if r²SCAN gives it over 0.3 eV at its one k-point. The others are averaged in, and the mean is unsound if they are the majority.", "By our own rule, a cell is partly crystallised if its cations' strongest Bragg peak is over half a perfect crystal's. Glassy ones have 0.15 to 0.4 of it, and some lie between.", "The hybrid's gaps of these glasses can miss those of real films by about 2 eV either way. Silica's is 9.9 eV against a measured 8.9 (Afanas'ev and Stesmans, 2000).", "The quick quench leaves defects in some films, such as molecules of water, or silicon with under four anions."], "caution": "Some of these results are doubtful; see the notes after them.", "against_photoemission": "This very pair wasn't compared. In the check's SiO₂ on monolayer MoS₂, the insulator's conduction edge over the channel's valence edge is 1.41 eV above one group's measured value. In the check's SiO₂ on multilayer MoS₂, the insulator's conduction edge over the channel's valence edge is 0.97 eV above one group's measured value. Nitrogen moves the valence edge, and this design may miss by another amount.", "percent_of_stacks_with_a_gap": 100.0, "channel_gap_ev": 2.088, "values": {"electron_barrier_ev": 3.053, "hole_barrier_ev": 2.253, "insulator_gap_ev": 7.394, "density_g_cm3": 2.366, "optical_permittivity": 2.595}, "standard_errors_of_sampling": {"electron_barrier_ev": 0.173, "hole_barrier_ev": 0.147, "insulator_gap_ev": 0.107, "density_g_cm3": 0.045, "optical_permittivity": 0.038}, "standard_deviation_between_stacks_ev": 0.355, "with_the_glass_edges_from": {"r2scan": {"electron_barrier_ev": 2.049, "hole_barrier_ev": 0.428}, "hse06": {"electron_barrier_ev": 2.325, "hole_barrier_ev": 1.166}, "dielectric_dependent_pbe0_at_rest": {"electron_barrier_ev": 3.135, "hole_barrier_ev": 2.305}}, "tests_of_the_structures": {"stacks": {"calculated": 16, "passed": 6, "holding_nitrogen_gas": 2, "polarised": 8}, "cells_of_the_glass": {"calculated": 6, "passed": 6}}, "estimate_for_four_sheets": {"how": "No such stack was calculated. Four free sheets' edges are placed by the potentials at their outermost sheet's atoms, in the monolayer's line-up. They are from a 6×6 k-mesh, which can widen the gap by about 0.1 eV.", "electron_barrier_ev": 3.061, "hole_barrier_ev": 2.793, "channel_gap_ev": 1.541}, "definitions": "The barrier for holes is the channel's valence edge less the insulator's, and that for electrons is the insulator's conduction edge less the channel's. By our own rule, the glass's valence edge passes over one filled level for every 20 anions, which in oxides usually puts it 0.2 to 0.7 eV under the highest, and with nitrogen can put it further. Its conduction edge passes over up to as many empty levels that are spread over fewer than ten atoms.", "notes_on_the_results": {"caveats": ["The barriers rest on the dipoles of the film's faces, which the potential and the assumed amount of hydrogen set, and the standard errors leave that out. The potential feels no long-range field, and nothing keeps a film unpolarised. So a stack's barriers are for the film's middle, between faces whose own can differ by up to 1 eV in the stacks that count. An insulator that is grown on a sheet may meet it quite differently, and its screening of the sheet's gap isn't included."]}, "run_times": ["r²SCAN and HSE06 on the channel in our DFT code, 2 runs (3 to 12 atoms): 8 to 30 s each on 16 vCPUs (AMD EPYC, Intel Xeon).", "melt, quench and vibrations of the glass with PET-MAD, 6 runs (132 atoms): 3,693 to 4,147 s each on 4 vCPUs (AMD EPYC).", "r²SCAN relaxation of the glass in our DFT code, 6 runs (132 atoms): 195 to 330 s each on 16 vCPUs (AMD EPYC, Intel Xeon).", "levels of the glass in our DFT code, once with HSE06 and twice with dielectric-dependent PBE0, 6 runs (132 atoms): 140 to 276 s each on 16 vCPUs (AMD EPYC, Intel Xeon).", "melt and quench of the film with PET-MAD, 16 runs (158 atoms): 1,900 to 3,773 s each on 4 vCPUs (AMD EPYC, Intel Xeon).", "relaxation of the sheet on the film with PET-MAD and D3, 16 runs (194 atoms): 597 to 996 s each on 4 vCPUs (AMD EPYC).", "r²SCAN+rVV10 relaxation of the stack in our DFT code, 16 runs (194 atoms): 61 to 322 s each on 16 vCPUs (AMD EPYC, Intel Xeon)."]}